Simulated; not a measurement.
{"formula": "CeCr3(BO3)4", "space_group": "R32", "property": "band gap", "method": {"name": "HSE06, without phonons or spin–orbit coupling", "program": "dft", "known_error": "In our tests on 44 magnetic insulators of 3d metals, HSE06 missed the measured gap, mostly an edge of absorption, by 0.7 eV on average, and was usually too wide."}, "notes": ["Excitations within a partly filled d shell can absorb light far below this gap.", "The remaining notes are on the crystal's structure and ground state.", "r²SCAN+U can choose the wrong magnetic order, or give one to a crystal that really has none."], "structure": {"cell": {"a": 9.544, "c": 7.57}, "sites": [["Ce", "3a", 0, 0, 0], ["Cr", "9d", 0.4436, 0, 0], ["B", "3b", 0, 0, 0.5], ["B", "9e", 0.5589, 0, 0.5], ["O", "9e", 0.1449, 0, 0.5], ["O", "9e", 0.4134, 0, 0.5], ["O", "18f", 0.0306, 0.8117, 0.1873]], "relaxed_in": "r²SCAN+U (U = 1 eV on Ce and 1 eV on Cr)", "starting_structure": "a calculated one from the Open Quantum Materials Database"}, "values": {"band_gap_eV": 3.54, "gap_type": "direct", "valence_top_at": "Γ", "conduction_bottom_at": "Γ", "least_direct_gap_eV": 3.54, "sizes_of_the_largest_moments_within_atomic_spheres_μB": {"Cr": 2.45, "Ce": 0.95}}, "ground_state": {"method": "r²SCAN+U", "program": "dft", "energy_above_hull_meV_per_atom": 4, "band_gap_eV": 1.65, "magnetic_order": "ferromagnetic"}, "notes_on_the_results": {"notes": ["Both edges belong to the majority spin."]}, "run_times": {"this_property": ["HSE06 single point with band energies (20 atoms, 54 k-points, bands at 4 k-points, spin-polarised): 1.8 min on 16 vCPUs (AMD EPYC)."]}}